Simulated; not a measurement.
{"formula": "V6W5Al", "space_group": "Cmmm", "property": "optical response and colour of a metal", "method": {"name": "r²SCAN", "program": "dft", "known_error": "In our tests on 21 metals, its reflectance near 633 nm missed the measured one by 4 percentage points in the median, but by 19 to 28 in copper, TiN and AuAl₂, and in an earlier test by 38 in VN."}, "notes": ["The spectrum is that of independent particles, without local fields or spin–orbit coupling. The free electrons' damping isn't calculated, but taken as 0.1 eV. The transitions between bands are smeared by 0.1 eV, and their lifetimes, which would smooth peaks and dips, are left out.", "A reflectance is a flat surface's at normal incidence, and the colour is that of its mirror reflection in daylight. They and ε are means over polarisations. The film is free-standing and has that mean ε, and the sunlight is AM1.5G. The sphere is far smaller than the wavelength, and a value for a range is a mean over photon energy.", "The lowest plasmon is taken as the first energy at which ε₁ rises through zero with an ε₂ under 2, or under 5 if that zero is sharp. The strongest peak of energy loss can lie far higher. Over 8 eV ε₁ often grazes zero, so the plasmon can be many eV wide, and another zero could have counted. Its energy hasn't been tested against measurement."], "caution": "The crystal's structure or ground state is in some doubt; see the notes after the results.", "values": {"unscreened_plasma_energy_of_free_electrons_eV": 3.8, "least_unscreened_plasma_energy_over_polarisations_eV": 3.16, "polarisation_of_plasmon_and_onset": "along c", "lowest_plasmon_eV": 23.26, "interband_onset_eV": null, "reflectance_percent": {"450 nm": 53, "550 nm": 56, "633 nm": 59, "650 nm": 60}, "permittivity_at_633_nm": {"ε1": -2.1, "ε2": 26}, "interband_ε2": {"0.5 eV": 94, "0.75 eV": 69, "1 eV": 77, "1.25 eV": 57, "1.5 eV": 34, "2 eV": 26, "3 eV": 22, "5 eV": 17}, "plasmonic_quality_−ε1/ε2_at_633_nm": 0.08, "colour_CIELAB": {"L*": 80, "a*": 2, "b*": 4, "C*": 4}, "sunlight_absorbed_by_an_opaque_piece_percent": 36, "daylight_through_a_10_nm_film_percent": 19, "width_of_hyperbolic_range_eV": 0.0, "absorption_of_a_small_sphere_in_water_um2_per_um3": {"400 to 700 nm": 11, "700 to 1350 nm": 3.3}, "mean_interband_ε2_from_800_to_2500_nm": 65}, "structure": {"cell": {"a": 4.326, "b": 13.058, "c": 6.122}, "sites": [["V", "4k", 0, 0, 0.2419], ["V", "8n", 0, 0.3317, 0.2495], ["W", "2b", 0.5, 0, 0], ["W", "4i", 0, 0.1661, 0], ["W", "4j", 0, 0.163, 0.5], ["Al", "2c", 0.5, 0, 0.5]], "relaxed_in": "r²SCAN", "starting_structure": "a calculated one from the Alexandria database"}, "ground_state": {"method": "r²SCAN", "program": "dft", "energy_above_hull_meV_per_atom": 50, "magnetic_order": "none"}, "notes_on_the_results": {"notes": ["The free electrons' plasma energy is 3.80 eV (3.8 along a, 3.2 along b and 4.3 along c). The plasmon is given for light polarised along c, where the crystal conducts best. That polarisation's ε₁ first rises through zero at 0.87 eV, but with an ε₂ of 68 that is too damped to count as a plasmon. The lowest zero that is sharp, or has little loss, is the plasmon at 23.26 eV.", "For light polarised along c, the ε₂ of the transitions between bands is already over 1 at 0.3 eV, the lowest energy that is looked at, so no onset is given. A clear window, in which it stays under 1 just above the plasmon, is looked for only where the plasmon lies under 5 eV.", "At 633 nm, depending on the polarisation, it reflects 61% along a, 58% along b and 59% along c, a contrast of 3 points.", "The absorption of a small sphere of it in water has no strong, clear peak between 0.5 and 5 eV, but rises to 30 μm² per μm³ by 5 eV. The sphere's plasmon needs ε₁ near −3.5 and a small ε₂.", "From 2.24 eV to 2.47 eV, ε₁ is negative for one polarisation and positive for another, and that is the widest of several such stretches. But to count as hyperbolic it has to be larger in size than ε₂ in both, and no such range is 0.05 eV wide. Within that stretch it comes nearest at 2.35 eV, where ε is −1.8 + 21i along a, 1.7 + 20i along b and −0.11 + 22i along c.", "The remaining notes are on the crystal's structure and ground state.", "Another structure of this formula, one built by analogy with a form of V₆Cr₅Al, in space group Immm, lies 12 meV per atom below the crystal."]}, "run_times": {"this_property": ["r²SCAN single point with independent-particle optics (12 atoms, 360 k-points, 180-point k-mesh for the optics, 186 bands, k·p interpolation between the k-points): 2.8 min on 4 vCPUs (Intel Xeon)."]}}